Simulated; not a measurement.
{"formula": "RbCaPSe4", "space_group": "P2_1/m", "property": "Bader charges", "method": {"name": "r²SCAN+rVV10, with Bader's analysis of the density", "program": "our DFT code", "known_error": "In our tests on over 100 crystals, our DFT code's and VASP's mean charges of an element differed by 0.01 e in the median, and by about 0.3 e at most, in perchlorates, where our DFT code's match a calculation with all the electrons."}, "notes": ["A Bader charge is not an oxidation state: in a salt it's usually smaller, and in an alloy it also counts how the atoms share the space.", "Our own script averages the atoms' charges, and gives any maximum of the density on a bond between two like atoms of a non-metal or metalloid to those atoms.", "The remaining notes are on the crystal's structure and ground state.", "The gap in r²SCAN+rVV10 is typically 20 to 30% too narrow, by our tests."], "structure": {"cell": {"a": 6.708, "b": 6.961, "c": 9.134, "beta": 108.33}, "sites": [["Rb", "2e", 0.2365, 0.25, 0.434], ["Ca", "2e", 0.264, 0.25, 0.9496], ["P", "2e", 0.7026, 0.25, 0.8208], ["Se", "2e", 0.8975, 0.25, 0.0645], ["Se", "2e", 0.8942, 0.25, 0.6649], ["Se", "4f", 0.4912, -0.0014, 0.7792]], "relaxed_in": "r²SCAN+rVV10", "starting_structure": "a calculated one from the Alexandria database"}, "values": {"mean_charges_e": {"Rb": 0.83, "Ca": 1.52, "P": 0.54, "Se": -0.72}, "mean_basin_volumes_Å3": {"Rb": 28.7, "Ca": 14.4, "P": 14.3, "Se": 36.2}}, "ground_state": {"method": "r²SCAN+rVV10", "program": "our DFT code", "energy_above_hull_meV_per_atom": 0, "magnetic_order": "none"}, "run_times": {"this_property": ["Our DFT code, r²SCAN+rVV10 single point with Bader charges (14 atoms, 96 k-points): 13 s on 16 vCPUs (AMD EPYC)."]}}